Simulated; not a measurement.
{"formula": "Hf2Ni2AlBi", "space_group": "I-42d", "property": "dielectric response", "method": {"name": "r²SCAN perturbation theory, at 0 K", "program": "dft", "known_error": "In our tests of r²SCAN on salts of Pb or Bi, without spin–orbit coupling, the static permittivity was typically 17% from the measured one and up to 68% (12 crystals), and the electronic permittivity was typically 26% too low where it was over 10 (6 crystals)."}, "notes": ["The indices and the reflectance, at normal incidence, hold well below the gap and above the vibrations, and the polarisability is by Clausius and Mossotti's relation. A single permittivity is a mean over directions, and the single index and the reflectance follow from the mean electronic permittivity. The principal indices are listed lowest first, and the birefringence is their spread.", "Tensors have x along a and y in the plane of a and b, and a Born tensor is that of the atom at its site's listed position, with a row for each direction of the field.", "The listed frequencies are harmonic, at Γ and transverse, with each degenerate set given once. Stability away from Γ wasn't calculated.", "The static permittivity is for a cell that keeps its shape, so it leaves out any part from a piezoelectric strain.", "The remaining notes are on the crystal's structure and ground state.", "Without spin–orbit coupling, the gap in r²SCAN of a compound of Pb, Bi or Po can be far wider than the real one, as it is in PbTe and Bi₂Te₃."], "caution": "Some of these results are doubtful; see the notes after them.", "values": {"static_permittivity": 25.6, "electronic_permittivity": 20.0, "ionic_permittivity": 5.56, "refractive_index": 4.48, "principal_refractive_indices": [4.464, 4.464, 4.5], "birefringence": 0.035, "reflectance_below_the_gap": 0.403, "electronic_polarisability_Å3_per_formula_unit": 22.9, "static_permittivity_tensor": [[25.3, 0, 0], [0, 25.3, 0], [0, 0, 26.1]], "electronic_permittivity_tensor": [[19.9, 0, 0], [0, 19.9, 0], [0, 0, 20.2]], "born_charges_e": [{"site": "Hf", "mean": 2.62, "tensor": [[2.81, 0.48, 0], [0.41, 2.41, 0], [0, 0, 2.65]]}, {"site": "Ni", "mean": -3.67, "tensor": [[-3.67, 0, 0], [0, -3.67, -0.36], [0, -0.61, -3.68]]}, {"site": "Al", "mean": 1.18, "tensor": [[1.24, 0.13, 0], [-0.13, 1.24, 0], [0, 0, 1.04]]}, {"site": "Bi", "mean": 0.92, "tensor": [[0.88, -0.19, 0], [0.19, 0.88, 0], [0, 0, 1.01]]}], "infrared_active_frequencies_cm-1": [76, 89, 103, 125, 150, 169, 183, 193, 212, 234, 245, 286, 291, 312], "permittivity_that_each_adds": [0.07, 0.01, 0.01, 0.0, 0.03, 0.05, 0.74, 1.44, 1.32, 0.84, 0.4, 0.13, 0.41, 0.11], "other_optical_frequencies_cm-1": [75, 129, 131, 143, 201, 212, 226, 241, 326], "highest_polar_longitudinal_frequency_cm-1": 315}, "structure": {"cell": {"a": 6.054, "c": 12.095}, "sites": [["Hf", "8c", 0, 0, 0.242], ["Ni", "8d", 0.2377, 0.25, 0.125], ["Al", "4a", 0, 0, 0], ["Bi", "4b", 0, 0, 0.5]], "relaxed_in": "r²SCAN", "starting_structure": "a calculated one from the Open Quantum Materials Database"}, "ground_state": {"method": "r²SCAN", "program": "dft", "energy_above_hull_meV_per_atom": 4, "magnetic_order": "none"}, "notes_on_the_results": {"notes": ["The k-mesh may be coarse for the vibrations. It wasn't refined further, since a small error in their forces would change the static permittivity by under 4%.", "The least direct gap is only 0.55 eV in r²SCAN, whose gaps are usually too narrow, and spin–orbit coupling is left out, so the electronic permittivity and the figures that follow from it may be far off.", "Of the 5.56 that the ions add to the mean permittivity, 1.44 comes from the vibration at 193 cm⁻¹ (kinetic energy 82% Ni and 17% Hf), 1.32 from that at 212 cm⁻¹ (76% Ni and 15% Hf) and 0.84 from that at 234 cm⁻¹ (80% Ni and 12% Hf). The lowest vibration that adds 0.1 or more is at 183 cm⁻¹ (73% Ni and 19% Hf), and adds 0.74. The polar vibrations' mean frequency, weighted by what each adds and taken over inverse squares, is 211 cm⁻¹. That leaves out those under 150 cm⁻¹, which together add only 0.08.", "The lowest optical vibration's kinetic energy is 50% Hf and 47% Bi, and the highest one's 94% Al."]}, "run_times": {"this_property": ["r²SCAN DFPT Γ-point phonons, permittivity and Born charges with their ground state (12 atoms, 200 k-points, further k-points of its own for the field's response): 4.8 min on 16 vCPUs (AMD EPYC)."]}}